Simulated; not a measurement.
{"formula": "Cs2NaAu2", "space_group": "C2/c", "property": "band gap", "method": {"name": "HSE06, without phonons or spin–orbit coupling", "program": "dft", "known_error": "In our tests HSE06 closed several narrow gaps, of up to 0.3 eV, and an optical one of 0.75 eV. A zero can also be false where the real crystal has a lower symmetry."}, "values": {"band_gap_eV": 0.0, "band_gap_with_spin_orbit_eV": null}, "structure": {"cell": {"a": 12.431, "b": 7.208, "c": 8.739, "beta": 101.81}, "sites": [["Cs", "8f", 0.1466, 0.141, 0.1345], ["Na", "4e", 0, 0.565, 0.25], ["Au", "8f", 0.1477, 0.3417, 0.5121]], "relaxed_in": "r²SCAN", "starting_structure": "a calculated one from the Alexandria database"}, "ground_state": {"method": "r²SCAN", "program": "dft", "energy_above_hull_meV_per_atom": 30, "band_gap_eV": 0.0, "band_gap_with_spin_orbit_eV": 0.0, "magnetic_order": "none"}, "notes_on_the_results": {"notes": ["HSE06 with spin–orbit coupling wasn't run, since so plain a metal would have no gap with it either."]}, "run_times": {"this_property": ["HSE06 single point with band energies (10 atoms, 48 k-points, bands at 5 k-points): 51 s on 16 vCPUs (Intel Xeon)."]}}